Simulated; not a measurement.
{"formula": "RbCu2VS4", "space_group": "Ama2", "property": "point defect", "of": {"defect": "interstitial H"}, "method": {"name": "HSE06 supercell at one k-point, with the atoms held where r²SCAN left them after a search in PBEsol, and corrected for its size", "program": "VASP 6.6.1, with our DFT code for the band gap and the permittivities, and pydefect 0.10.1 for the correction"}, "notes": ["Charges from +1 to −1 were calculated, in a supercell of 64 atoms whose images lie 12.1 Å apart. There, at one mean-value k-point, away from Γ, VASP relaxed twelve defect structures with PBEsol, and then, with r²SCAN, the best at each charge that the defect held. A relaxation stops, often at its first step in the second functional, once it is predicted to gain under 4 meV more in the first or 8 meV in the second, and that gain is counted. One that runs out of steps may have up to 50 meV left. The size correction (after Kumagai and Oba) uses a static permittivity of 7.5 to 8.7 by axis.", "Only its likeliest places were calculated, so a lower one may have been missed. Only the nearest neighbours are listed, so longer bonds may be left out.", "The remaining notes are on the crystal's structure and ground state.", "r²SCAN puts Cu's and Ag's filled d levels too high, so such a compound's gap is typically 0.6 to 1.1 eV too narrow, and can close."], "structure": {"cell": {"a": 7.404, "b": 18.397, "c": 5.391}, "sites": [["Rb", "4b", 0.25, 0.1826, 0], ["Cu", "4a", 0, 0, 0.2629], ["Cu", "4b", 0.25, 0.396, 0.2464], ["V", "4b", 0.25, 0.3934, 0.7468], ["S", "4b", 0.25, 0.2991, 0.5096], ["S", "4b", 0.25, 0.4927, 0.5137], ["S", "8c", 0.0095, 0.3942, 0.9814]], "relaxed_in": "r²SCAN", "starting_structure": "a measured one from the Crystallography Open Database"}, "values": {"host_band_gap_eV": 2.15, "stable_charges": [1, 0], "transition_levels": [{"charges": "+1/0", "above_valence_band_eV": 0.59, "below_conduction_band_eV": 1.56}]}, "ground_state": {"method": "r²SCAN", "program": "our DFT code", "energy_above_hull_meV_per_atom": 0, "magnetic_order": "none"}, "notes_on_the_results": {"notes": ["VASP then ran HSE06 on three of the defect's structures and on the perfect cell, with the atoms held. Those are the states that were stable in r²SCAN or might become so, and the hybrid hasn't tested any other charge. The valence-band top is the perfect cell's highest level, moved by r²SCAN's step from its k-point to the true top, and the gap of 2.1 eV is HSE06's by our DFT code.", "As the Fermi level rises through the gap, the defect's charge goes from +1 to 0. (+1/0) lies 0.59 eV above the valence-band top and 1.56 eV below the conduction-band bottom. No negative state was found to be stable in the gap (though the crossing (0/−1) lies only 0.50 eV inside the conduction band).", "Counting from the valence-band top, the study from r²SCAN's energies, in the same gap, has (+1/0) at 0.96 eV.", "At a charge of +1, it has 1 S at 1.33 Å. At a charge of 0, with one unpaired electron and 85% of the atoms' spin on one V, it has 1 S at 1.34 Å."], "on_the_method": {"known_error": "This sort of defect wasn't checked systematically, but donors' levels deeper than 0.1 eV were 0.3 eV from measured ones on average, and anion vacancies' 0.5 eV."}}, "run_times": {"this_property": ["Our DFT code, r²SCAN single point (16 atoms, 36 k-points): 36 s on 4 vCPUs (Intel Xeon Platinum 8259CL).", "Our DFT code, HSE06 single point with band energies (16 atoms, 48 k-points, bands at 1 k-point): 4.1 min on 16 vCPUs (AMD EPYC).", "Our DFT code, r²SCAN single point with band energies (16 atoms, 48 k-points, bands at 4 k-points): 18 s on 4 vCPUs (AMD EPYC).", "Our DFT code, r²SCAN DFPT Γ-point phonons, permittivity and Born charges with their ground state (16 atoms, 72 k-points, further k-points of its own for the field's response): 4.0 min on 4 vCPUs (AMD EPYC 9R45).", "pydefect, finite-size charge corrections, 14 runs: 2 to 3 s each on 4 vCPUs (AMD EPYC), summing to 30 s.", "Its runs, timed or not, include those on the perfect crystal, and the semilocal search for the defect's structures."]}}